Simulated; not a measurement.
{"formula": "Sr2Ag3Zn2", "space_group": "C2/m", "property": "relaxed structure and formation energy", "method": {"name": "r²SCAN", "program": "dft", "known_error": "On alloys and other crystals with few anions or none in our tests, it missed measured formation enthalpies by 0.05 eV per atom and volumes by 1.5% on average. Its competing phases and elements may have used any of our builds. Put on one zero, their energies agreed within 0.13 meV per atom in nine of ten, but about one magnetic run in fifty ended in another state."}, "notes": ["A learned potential took the relaxation's first steps, and DFT finished it. No distortion of lower symmetry was looked for, except any that an order of spins or orbitals brings, so the crystal may be unstable against one.", "The hull is built from a list of measured and predicted phases of these elements, in the same method. Most of those were relaxed by a learned potential and then loosely by DFT, which in a few left the potential's cell as it was.", "In our tests the cohesive energies of 22 transition metals missed by 0.4 eV per atom on average, and a compound carries its elements' errors in proportion.", "The states at the Fermi level are averaged over about 0.1 eV.", "A label such as Ag1 counts that element's sites, in the structure's order.", "The formation energy is relative to fcc Sr (ferromagnetic in r²SCAN, unlike the real metal; the moments lower that metal by about 8 meV per Sr atom), fcc Ag and hcp Zn.", "Our list of phases has no other structure of this formula, so none was compared."], "structure": {"cell": {"a": 11.311, "b": 4.247, "c": 7.655, "beta": 115.83}, "sites": [["Sr", "4i", 0.3689, 0, 0.2411], ["Ag", "2a", 0, 0, 0], ["Ag", "4i", 0.1478, 0, 0.427], ["Zn", "4i", 0.3593, 0, 0.7934]], "relaxed_in": "r²SCAN", "before_relaxation": {"source": "a calculated one from the Alexandria database", "space_group": "C2/m", "cell": {"a": 11.223, "b": 4.326, "c": 7.691, "beta": 115.05}, "sites": [["Sr", "4i", 0.3663, 0, 0.2388], ["Ag", "2a", 0, 0, 0], ["Ag", "4i", 0.1413, 0, 0.4289], ["Zn", "4i", 0.3579, 0, 0.7918]]}}, "values": {"formation_energy_eV_per_atom": -0.22, "energy_above_hull_meV_per_atom": 58, "cohesive_energy_eV_per_atom": 2.38, "band_gap_eV": 0.0, "states_at_fermi_level_per_eV_per_atom": 0.48, "unenhanced_sommerfeld_coefficient_mJ_per_K2_per_mol_of_atoms": 1.13, "density_g_per_cm3": 6.32, "volume_Å3_per_atom": 23.64, "magnetic_order": "none", "dimensions_of_bonding": 3, "is_polar": false, "nearest_neighbours_Å": {"Ag–Zn": 2.69, "Sr–Zn": 3.2}, "neighbours": {"Sr": "4 Zn (1 at 3.20, 2 at 3.26 and 1 at 3.38 Å), 8 Ag at 3.37 to 3.76 Å and 3 Sr (1 at 3.78 and 2 at 4.09 Å)", "Ag1": "4 Zn at 2.71 Å, 2 Ag at 2.95 Å and 6 Sr (4 at 3.54 and 2 at 3.76 Å)", "Ag2": "3 Zn (2 at 2.69 and 1 at 2.78 Å), 3 Ag (1 at 2.95 and 2 at 2.98 Å) and 5 Sr (1 at 3.37, 2 at 3.38 and 2 at 3.55 Å)", "Zn": "5 Ag (2 at 2.69, 2 at 2.71 and 1 at 2.78 Å), 4 Sr (1 at 3.20, 2 at 3.26 and 1 at 3.38 Å) and 1 Zn at 3.37 Å"}, "lowest_mixture_of_other_formulas": [{"formula": "SrAg2", "space_group": "Imma", "share_of_atoms": 0.6, "formation_energy_eV_per_atom": -0.287, "structure_is_from": "the Materials Project"}, {"formula": "SrZn5", "space_group": "Pnma", "share_of_atoms": 0.343, "formation_energy_eV_per_atom": -0.26, "structure_is_from": "the Materials Project"}, {"formula": "SrAg", "space_group": "Pnma", "share_of_atoms": 0.057, "formation_energy_eV_per_atom": -0.289, "structure_is_from": "the Materials Project"}], "energy_above_that_mixture_meV_per_atom": 58}, "notes_on_the_results": {"notes": ["No lower state came from starting with parallel spins."]}, "run_times": {"relaxation_and_ground_state": ["The learned potential PET-MAD, first guess at the structure, which DFT may not use (7 atoms): 14 s on 4 vCPUs (AMD EPYC).", "r²SCAN single point, 5 runs (7 atoms): from 11 s (192 k-points, light settings) to 21 s (525 k-points) on 4 vCPUs (AMD EPYC), summing to 83 s.", "r²SCAN relaxation, 2 runs (7 atoms): 10 s (240 k-points, 5 steps) and 12 s (525 k-points, 4 steps) on 16 vCPUs (AMD EPYC).", "r²SCAN single point with band energies (7 atoms, 288 k-points, bands at 386 k-points): 13 s on 16 vCPUs (AMD EPYC).", "Together these used 16 vCPU-minutes."]}}